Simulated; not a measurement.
{"formula": "Ga3HfCl7", "space_group": "Cm", "property": "Bader charges", "method": {"name": "r²SCAN+rVV10, with Bader's analysis of the density", "program": "our DFT code", "known_error": "In our tests on over 100 crystals, our DFT code's and VASP's mean charges of an element differed by 0.01 e in the median, and by about 0.3 e at most, in perchlorates, where our DFT code's match a calculation with all the electrons."}, "notes": ["A Bader charge is not an oxidation state: in a salt it's usually smaller, and in an alloy it also counts how the atoms share the space.", "Our own script averages the atoms' charges, and gives any maximum of the density on a bond between two like atoms of a non-metal or metalloid to those atoms.", "The values leave out spin–orbit coupling.", "The remaining notes are on the crystal's structure and ground state.", "The gap of a halide in r²SCAN+rVV10 is typically 25 to 35% too narrow, by our tests."], "caution": "The crystal's structure or ground state is in some doubt; see the notes after the results.", "structure": {"cell": {"a": 9.758, "b": 9.741, "c": 6.732, "beta": 113.3}, "sites": [["Ga", "2a", 0, 0, 0], ["Ga", "4b", -0.0467, 0.2374, 0.548], ["Hf", "2a", 0.4452, 0, 1.0536], ["Cl", "2a", -0.0562, 0, 0.3174], ["Cl", "2a", 0.3016, 0, 0.2926], ["Cl", "2a", 0.5864, 0, 0.8299], ["Cl", "4b", 0.1065, 0.3211, 0.2905], ["Cl", "4b", 0.2779, 0.1803, 0.8432]], "relaxed_in": "r²SCAN+rVV10", "starting_structure": "a calculated one from the Alexandria database"}, "values": {"mean_charges_e": {"Ga": 0.76, "Hf": 2.48, "Cl": -0.68}, "mean_basin_volumes_Å3": {"Ga": 24.3, "Hf": 11.5, "Cl": 29.8}}, "ground_state": {"method": "r²SCAN+rVV10", "program": "our DFT code", "energy_above_hull_meV_per_atom": 83, "magnetic_order": "none"}, "notes_on_the_results": {"notes": ["The remaining notes are on the crystal's structure and ground state.", "The crystal's relaxation moved far from the starting structure.", "The crystal's strongest bonds, judged by their lengths, formed chains before its relaxation, and now form a three-dimensional network."]}, "run_times": {"this_property": ["Our DFT code, r²SCAN+rVV10 single point with Bader charges (11 atoms, 147 k-points): 16 s on 16 vCPUs (Intel Xeon)."]}}